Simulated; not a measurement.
{"series": "Loss of NCO from M(NCO)(OMe)3 as a radical, in the gas", "what_changes": "the central atom, M", "about": "These values are gathered from the members' own records, and the series may have further members that aren't given here. A pair of members is compared in the methods that have both. The methods disagree on it if two put it in opposite orders, each by more than any stated margin, and it's otherwise too close to tell if one is within that margin. Signs are counted likewise. A percentage is null where the mean size is within the margin. Agreement between methods doesn't show that they're right.", "quantities": [{"quantity": "the reaction's enthalpy at 298 K, in kJ/mol", "methods_and_checks": [{"for": ["Ti(NCO)(OMe)3", "Zr(NCO)(OMe)3", "Hf(NCO)(OMe)3"], "about": "Single points, in Gaussian bases, on PBE0-D3(BJ) structures, with shared vibrational and spin–orbit terms. CCSD(T) is in a triple-zeta basis, with MP2's correction to quadruple zeta. A member may never have been made. The check that follows covers only the members that are marked as within it. On 30 measured transition metals' bond enthalpies (nearly all to F, Cl or methyl, and none of them to Zr or Hf), ωB97M-V is off by a mean of 18 kJ/mol (4.8%), and passes the marks that were set beforehand."}, {"for": ["Si(NCO)(OMe)3"], "about": "Single points, in Gaussian bases, on PBE0-D3(BJ) structures, with shared vibrational and spin–orbit terms. CCSD(T) is in a triple-zeta basis, with MP2's correction to quadruple zeta. A member may never have been made. The check that follows covers only the members that are marked as within it. On 36 measured main-group bond enthalpies (nearly all to H, halogens or alkyls, and none of them to Ga or In), ωB97M-V is off by a mean of 10 kJ/mol (3.1%), and passes the marks that were set beforehand."}], "members": [{"member": "Ti(NCO)(OMe)3", "ωB97M-V": 409.2, "PBE0-D3(BJ)": 421.1, "r²SCAN-D4": 438.7, "ωB97M(2)": 431.0, "CCSD(T)": 430.4}, {"member": "Zr(NCO)(OMe)3", "ωB97M-V": 505.4, "PBE0-D3(BJ)": 499.8, "r²SCAN-D4": 492.7, "ωB97M(2)": 508.6, "CCSD(T)": 505.6}, {"member": "Hf(NCO)(OMe)3", "ωB97M-V": 527.0, "PBE0-D3(BJ)": 518.5, "r²SCAN-D4": 512.1, "ωB97M(2)": 529.5, "CCSD(T)": 528.9}, {"member": "Si(NCO)(OMe)3", "ωB97M-V": 541.1, "PBE0-D3(BJ)": 523.3, "r²SCAN-D4": 512.2, "ωB97M(2)": 540.4, "CCSD(T)": 536.8}], "agreement": {"margin": 4.0, "all methods": {"on_each_member's_sign": {"agree": 4, "disagree": 0}, "on_each_pair's_order": {"agree": 5, "disagree": 0, "too_close_to_tell": 1}}, "PBE0-D3(BJ) against ωB97M-V": {"on_each_member's_sign": {"agree": 4, "disagree": 0}, "on_each_pair's_order": {"agree": 6, "disagree": 0}, "mean_difference": -5.0, "mean_absolute_difference_as_percent_of_the_mean_size": 2.2, "mean_absolute_difference_in_changes_between_members_as_percent_of_their_mean_size": 22.0}, "r²SCAN-D4 against ωB97M-V": {"on_each_member's_sign": {"agree": 4, "disagree": 0}, "on_each_pair's_order": {"agree": 5, "disagree": 0, "too_close_to_tell": 1}, "mean_difference": -6.75, "mean_absolute_difference_as_percent_of_the_mean_size": 4.3, "mean_absolute_difference_in_changes_between_members_as_percent_of_their_mean_size": 42.5}, "ωB97M(2) against ωB97M-V": {"on_each_member's_sign": {"agree": 4, "disagree": 0}, "on_each_pair's_order": {"agree": 6, "disagree": 0}, "mean_difference": 6.7, "mean_absolute_difference_as_percent_of_the_mean_size": 1.4, "mean_absolute_difference_in_changes_between_members_as_percent_of_their_mean_size": 16.3}, "CCSD(T) against ωB97M-V": {"on_each_member's_sign": {"agree": 4, "disagree": 0}, "on_each_pair's_order": {"agree": 6, "disagree": 0}, "mean_difference": 4.75, "mean_absolute_difference_as_percent_of_the_mean_size": 1.4, "mean_absolute_difference_in_changes_between_members_as_percent_of_their_mean_size": 18.7}}}, {"quantity": "the length of the bond that breaks, in Å", "methods_and_checks": ["Relaxed in PBE0-D3(BJ), in the DFT code. On 33 measured gas-phase bond lengths, PBE0-D3(BJ) is off by a mean of 0.009 Å (0.5%), and passes the marks that were set beforehand."], "members": [{"member": "Ti(NCO)(OMe)3", "PBE0-D3(BJ)": 1.926}, {"member": "Zr(NCO)(OMe)3", "PBE0-D3(BJ)": 2.078}, {"member": "Hf(NCO)(OMe)3", "PBE0-D3(BJ)": 2.055}, {"member": "Si(NCO)(OMe)3", "PBE0-D3(BJ)": 1.714}]}]}